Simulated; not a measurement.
{"formula": "InNbF6", "space_group": "R-3m", "property": "effective masses", "method": {"name": "r²SCAN without spin–orbit coupling or phonons, as the bare bands' conductivity masses, averaged over each edge's carriers at 300 K", "program": "The DFT code and BoltzTraP2 26.3.1"}, "notes": ["A carrier's mass is the harmonic mean over directions.", "The distance to the next band is the least at one k-point, among the states within 0.1 eV of the edge.", "Spin–orbit coupling on its heavy atoms can change the masses markedly.", "Coordinates of k are in the reciprocal axes of the conventional cell.", "The remaining notes are on the crystal's structure and ground state.", "The gap of a halide in r²SCAN is typically 25 to 35% too narrow, by our tests."], "caution": "Some of these results are doubtful; see the notes after them.", "values": {"electron_mass_mₑ": 24, "electron_masses_by_direction_mₑ": {"in the ab plane": 24, "along c": 24}, "electron_density_of_states_mass_mₑ": 25, "effective_density_of_conduction_states_at_300_K_per_cm3": 3.1e+21, "conduction_bottom_at": "zone-boundary point k = (0, 1, 0.5)", "distance_to_the_next_conduction_band_eV": 0.0, "hole_mass_mₑ": 1.4, "hole_masses_by_direction_mₑ": {"in the ab plane": 1.4, "along c": 1.5}, "hole_density_of_states_mass_mₑ": 1.3, "effective_density_of_valence_states_at_300_K_per_cm3": 3.7e+19, "valence_top_at": "zone-boundary point k = (0, 1, 0.5)", "distance_to_the_next_valence_band_eV": "over 3"}, "structure": {"cell": {"a": 7.692, "c": 7.878}, "sites": [["In", "3a", 0, 0, 0], ["Nb", "3b", 0, 0, 0.5], ["F", "18h", 0.1157, 0.8843, 0.6424]], "relaxed_in": "r²SCAN", "starting_structure": "a calculated one from the Alexandria database"}, "ground_state": {"method": "r²SCAN", "program": "dft", "energy_above_hull_meV_per_atom": 10, "magnetic_order": "none"}, "notes_on_the_results": {"notes": ["Holes, whose edge lies at the zone-boundary point k = (0, 1, 0.5): 1.37 mₑ in the ab plane and 1.52 along c, with a harmonic mean of 1.42. Their density-of-states mass, with all bands and valleys, is 1.30 mₑ. At the edge's own wavevector, the next band lies 3.13 eV lower. Among the states within 0.1 eV of the edge, that vertical distance falls to about 3.01 eV.", "The remaining notes are on the crystal's structure and ground state.", "The crystal lies 10 meV per atom above another structure of this formula, one from our own calculations in space group P2/c."], "on_the_method": {"known_error": "We have no test on bands as narrow as its electrons', whose masses depend strongly on the functional, and whose real carriers often hop as small polarons, while in our tests the holes' masses of nine semiconductors were 13% off HSE06's."}}, "run_times": {"this_property": ["r²SCAN single point with band energies, 3 runs (8 atoms, 80 k-points): from 6 s (bands at 22 k-points) to 11 s (bands at 124 k-points) on 4 vCPUs (AMD EPYC), summing to 25 s.", "r²SCAN single point with band energies, 2 runs (8 atoms, 80 k-points, bands at 320 k-points): 7 to 10 s each on 16 vCPUs (AMD EPYC).", "BoltzTraP2, band interpolation and Boltzmann transport (8 atoms, 4 bands, 174 irreducible k-points): 4 s on 4 vCPUs (AMD EPYC).", "Together these used 6.5 vCPU-minutes."]}}